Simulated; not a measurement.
{"formula": "Cs3HgZn2F9", "space_group": "P-3m1", "property": "spin–orbit splittings at the band edges", "method": {"name": "r²SCAN with spin–orbit coupling", "program": "dft", "known_error": "In our tests on 11 semiconductors with no atom heavier than tellurium, r²SCAN's split-off energies were typically 5% under the measured ones (in Carrier and Wei, arXiv:cond-mat/0403409), while its gaps are usually too narrow, and its spin splittings have had only one test against measurement (Sakano et al., arXiv:1205.3005)."}, "notes": ["The bands, and so the gap, were made self-consistent with spin–orbit coupling, with no atom moved.", "The crystal has an inversion, which with time reversal keeps every level twofold, so no band's spins are split.", "The remaining notes are on the crystal's structure and ground state.", "The gap of a halide in r²SCAN is typically 25 to 35% too narrow, by our tests."], "structure": {"cell": {"a": 6.107, "c": 7.513}, "sites": [["Cs", "1a", 0, 0, 0], ["Cs", "2d", "1/3", "2/3", 0.3349], ["Hg", "1b", 0, 0, 0.5], ["Zn", "2d", "1/3", "2/3", 0.8474], ["F", "3e", 0.5, 0, 0], ["F", "6i", 0.1776, 0.8224, 0.6839]], "relaxed_in": "r²SCAN", "starting_structure": "a calculated one from the Alexandria database"}, "values": {"r²SCAN_gap_without_the_coupling_eV": 2.72, "r²SCAN_gap_with_the_coupling_eV": 2.68, "valence_top_at": "A", "conduction_bottom_at": "Γ", "valence_spin_splitting_meV": 0, "valence_spin_splitting_coefficient_α_eV_Å": 0, "conduction_spin_splitting_meV": 0, "conduction_spin_splitting_coefficient_α_eV_Å": 0}, "ground_state": {"method": "r²SCAN", "program": "dft", "energy_above_hull_meV_per_atom": 13, "magnetic_order": "none"}, "notes_on_the_results": {"notes": ["Without the coupling, neither edge is a threefold level that lies clear of the other bands, so no split-off energy is given."]}, "run_times": {"this_property": ["r²SCAN+SOC single point with band energies (15 atoms, 36 k-points, with a search for the band edges over many further k-points): 7 s on 16 vCPUs (AMD EPYC)."]}}